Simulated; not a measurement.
{"formula": "Tl2AgPaTe4", "space_group": "P2/m", "property": "band gap", "method": {"name": "HSE06, without phonons or spin–orbit coupling, but for the values that name the coupling", "program": "dft", "known_error": "In our three tests on gaps that end in an empty f level, HSE06 without spin–orbit coupling lay 0 to 1.1 eV above the measured optical gap."}, "notes": ["HSE06's band edges were sought on its k-mesh, at points where the ground state's bands lie at or near their edges, and where its own levels pointed to a narrower gap. So a place that symmetry doesn't fix is usually taken from those bands, and is only rough.", "The change that spin–orbit coupling makes to the gap is from HSE06 made self-consistent with it.", "Coordinates of k are in the reciprocal axes of the conventional cell.", "The remaining notes are on the crystal's structure and ground state.", "Few compounds of Pa have been made, so a missing competing phase is likelier than usual.", "The ground state's two gaps alone don't show whether spin–orbit coupling has inverted the bands."], "caution": "Some of these results are doubtful; see the notes after them.", "values": {"band_gap_eV": 0.81, "gap_type": "indirect", "valence_top_at": "near k = (0.25, 0.15, 0.21)", "conduction_bottom_at": "near k = (0.5, 0.33, −0.5)", "least_direct_gap_eV": 0.99, "least_direct_gap_at": "zone-boundary point k = (0.5, 0.5, −0.5)", "band_gap_with_spin_orbit_eV": 0.69, "least_direct_gap_with_spin_orbit_eV": 0.81}, "structure": {"cell": {"a": 7.221, "b": 4.437, "c": 8.52, "beta": 107.69}, "sites": [["Tl", "1a", 0, 0, 0], ["Tl", "1e", 0.5, 0.5, 0], ["Ag", "1f", 0, 0.5, 0.5], ["Pa", "1g", 0.5, 0, 0.5], ["Te", "2m", 0.2442, 0, 0.7109], ["Te", "2n", 0.2642, 0.5, 0.2844]], "relaxed_in": "r²SCAN+rVV10", "starting_structure": "a calculated one from the Alexandria database"}, "ground_state": {"method": "r²SCAN+rVV10", "program": "dft", "energy_above_hull_meV_per_atom": 54, "band_gap_eV": 0.29, "band_gap_with_spin_orbit_eV": 0.12, "magnetic_order": "none"}, "notes_on_the_results": {"notes": ["In so narrow a gap the coupling may have inverted the bands, which this calculation doesn't check."]}, "run_times": {"this_property": ["HSE06 single point with band energies, 7 runs (8 atoms): from 94 s (45 k-points, bands at 12 k-points) to 5.7 min (72 k-points, bands at 5 k-points) on 16 vCPUs, summing to 22 min.", "HSE06 single point, 3 runs (8 atoms): from 48 s (24 k-points) to 2.0 min (72 k-points) on 16 vCPUs (Intel Xeon), summing to 3.8 min.", "HSE06+SOC single point with band energies, 2 runs (8 atoms, 45 k-points): 7.0 min (bands at 7 k-points) and 7.8 min (bands at 3 k-points) on 32 vCPUs (Intel Xeon).", "Together these used 15 vCPU-hours."]}}